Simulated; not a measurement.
{"formula": "MnP2S6", "space_group": "C2", "property": "piezoelectric response", "method": {"name": "r²SCAN+rVV10, from the Berry phases and stresses of strained cells, the Born charges and the vibrations at Γ, at 0 K, with those charges from Berry phases, and with the electronic permittivity in HSE06, in its magnetic order", "program": "dft", "known_error": "In our tests of r²SCAN on three crystals like wurtzite, d₃₃ was 2 to 20% from the measured one, and a soft crystal's coefficients, or those whose electrons' and atoms' parts largely cancel, can be much further off; none of those tests was on a magnet."}, "notes": ["Perturbation theory here doesn't take r²SCAN with spin, so the electronic permittivity, on which k² and g rest in part, is HSE06's. In our tests HSE06's electronic permittivity was 5% below the measured one in MnO, and 7 to 25% below PBEsol+U's in four oxides.", "The coefficients are the independent ones of one domain, in Voigt's notation, with x along a and y in the plane of a and b. e is for a held strain, and d for a free crystal. Both change sign in the inverted crystal.", "The remaining notes are on the crystal's structure and ground state.", "Without a U, the gap in r²SCAN+rVV10 of a compound with moments on an open d shell can be several times too narrow.", "r²SCAN+rVV10 can choose the wrong magnetic order, or give one to a crystal that really has none."], "caution": "The crystal's structure or ground state is in some doubt; see the notes after the results.", "structure": {"cell": {"a": 5.838, "b": 10.119, "c": 6.648, "beta": 106.48}, "sites": [["Mn", "2a", 0, 0, 0], ["P", "4c", 0.0549, 0.6671, 0.1684], ["S", "4c", 0.2249, 0.8428, 0.247], ["S", "4c", 0.231, 0.0057, 0.7564], ["S", "4c", 0.2418, 0.1523, 0.2439]], "relaxed_in": "r²SCAN+rVV10", "starting_structure": "a calculated one from the Alexandria database"}, "values": {"largest_longitudinal_e_C_per_m2": 0.14, "largest_longitudinal_d_pC_per_N": 2.1, "largest_shear_d_pC_per_N": 4.3, "size_of_hydrostatic_d_pC_per_N": 0.5, "largest_longitudinal_g_mV_m_per_N": 18.4, "largest_thickness_coupling_k2_percent": 0.2, "largest_shear_thickness_coupling_k2_percent": 0.4, "largest_clamped_film_e31f_C_per_m2": 0.17, "largest_harvesting_figure_GPa": 0.24, "e_C_per_m2": {"e14": -0.01, "e16": -0.13, "e21": -0.13, "e22": 0.14, "e23": -0.02, "e25": -0.02, "e34": 0.01, "e36": 0.01}, "d_pC_per_N": {"d14": -1.2, "d16": -3.9, "d21": -1.9, "d22": 2.0, "d23": -0.6, "d25": -2.7, "d34": 2.0, "d36": 0.2}, "elastic_constants_GPa": {"C11": 93.4, "C12": 23.3, "C13": 3.1, "C22": 93.4, "C23": 3.8, "C33": 33.8, "C44": 6.3, "C55": 8.3, "C66": 34.3, "C15": -0.5, "C25": -0.8, "C35": -0.2, "C46": -0.6}}, "ground_state": {"method": "r²SCAN+rVV10", "program": "dft", "energy_above_hull_meV_per_atom": 40, "magnetic_order": "antiferromagnetic", "kind_of_order_is_decided_in_this_method": false}, "notes_on_the_results": {"notes": ["The longitudinal e is largest in size along b, at +0.14 C/m². Of that, −0.23 comes from the electrons with the atoms held, and +0.37 from the atoms' shifts, to which the vibration at 550 cm⁻¹ (60% P and 40% S, by kinetic energy) gives +0.23.", "A plate's most nearly longitudinal thickness vibration has a coupling k² of up to 0.2%, with the plate's normal along b. Along it, the static permittivity with the cell held is 13.3, and the stiffness against stretching is 93 GPa. A shear thickness vibration's k² is up to 0.4%, with the normal along (x, y, z) = (0.49, 0.85, 0.17). Its motion is along (x, y, z) = (0.87, −0.50, 0.00), with an e of 0.13 C/m² in size and a stiffness at zero field of 34.1 GPa. The static permittivity along that normal is 13.0.", "In a film that its substrate holds in the plane, the transverse coefficient e₃₁,f, which is the charge on its faces for a stretch in the plane, is up to 0.17 C/m² in size, with the film's normal along b. With that normal, e₃₁,f is −0.17 C/m² for a stretch along (x, y, z) = (0.99, 0.00, 0.15), against −0.02 for one across that. Of the −0.17, +0.27 comes from the electrons with the atoms held, and −0.44 from the atoms' shifts, to which the vibration at 550 cm⁻¹ (60% P and 40% S, by kinetic energy) gives −0.24. The harvesting figure e₃₁,f²/ε is up to 0.24 GPa, with the normal along (x, y, z) = (0.87, 0.50, 0.00), where the film's relative permittivity is 13.1.", "In size, the largest longitudinal d is 2.1 pC/N, along (x, y, z) = (0.84, 0.50, 0.21). The largest voltage coefficient g of a plate with electrodes on its faces, which is d over the free crystal's permittivity, both along its normal, is 18.4 mV m/N, along (x, y, z) = (0.82, 0.49, 0.29). The largest shear coefficient of any cut is 4.3 pC/N in size, with the field along (x, y, z) = (0.48, 0.86, 0.18), and the shear in a plane that contains the field. The hydrostatic coefficient, which is the polarisation that an equal pressure on all sides gives, is 0.5 pC/N in size. For a field along the polar axis, in whichever sense gives the larger result, the least of the three principal strain coefficients is −2.0 pC/N.", "A comparison in PBEsol, with a U of 3.9 eV on Mn, without dispersion forces, on the crystal relaxed again, gave no result. In PBEsol+U the least direct gap is only 0.27 eV, under our limit of 0.3 eV, below which the response to a field may not be converged. That relaxation, and any run in PBEsol with phonons or Berry phases, count in this record's times, but not in its values.", "The remaining notes are on the crystal's structure and ground state.", "The magnetic order is undecided, since the lowest states are too close to rank with confidence.", "The gap depends on the order: in r²SCAN+rVV10 and on the same k-points, another state, with a net moment of 3.0 μB per formula unit, has a gap that is 0.14 eV narrower."]}, "run_times": {"this_property": ["r²SCAN+rVV10 finite-difference Γ-point phonons with their ground state (18 atoms, 54 k-points, spin-polarised): 6.4 min on 16 vCPUs (Intel Xeon).", "r²SCAN+rVV10 single point with Berry-phase polarisation, 37 runs (18 atoms, spin-polarised): from 20 s to 1.8 min (both of those: 147 k-points) on 16 vCPUs, summing to 31 min.", "HSE06 single point (18 atoms, 30 k-points, spin-polarised): 29 s on 16 vCPUs (AMD EPYC).", "HSE06 DFPT permittivity and Born charges with their ground state (18 atoms, 30 k-points, further k-points of its own for the field's response, spin-polarised): 9.5 min on 32 vCPUs (Intel Xeon).", "PBEsol+U single point, 12 runs (18 atoms, spin-polarised): from 9 s (16 k-points, light settings) to 23 s (30 k-points) on 4 vCPUs (AMD EPYC), summing to 3.0 min.", "PBEsol+U single point (18 atoms, 128 k-points, spin-polarised): 15 s on 16 vCPUs (AMD EPYC).", "PBEsol+U search for the lowest filling of the orbitals, 2 runs (18 atoms, 9 k-points, spin-polarised, light settings): 7 to 20 s each on 4 vCPUs (AMD EPYC).", "PBEsol+U relaxation, 2 runs (18 atoms, spin-polarised): 23 s (120 k-points, 2 steps) and 26 s (50 k-points, 11 steps) on 16 vCPUs (AMD EPYC).", "PBEsol+U single point with band energies, 3 runs (18 atoms, 120 k-points, spin-polarised): from 21 s (bands at 34 k-points) to 34 s (bands at 122 k-points) on 16 vCPUs (AMD EPYC), summing to 79 s.", "Together these used 16 vCPU-hours."]}}